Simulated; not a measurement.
{"formula": "Ag5BiS4", "space_group": "Pmmn", "property": "band gap under pressure", "method": {"name": "r²SCAN, from cells of slightly less and more volume with the shape and atoms relaxed, at 0 K", "program": "dft", "known_error": "In our tests of r²SCAN on nine mostly stiff crystals without moments, the gap's dE/d ln V was on average 1.0 eV from the measured one and its dE/dP 7 meV per GPa, though a soft crystal's error per GPa can be many times that."}, "notes": ["The remaining notes are on the crystal's structure and ground state.", "The ground state's band edges weren't searched for again with spin–orbit coupling, so its gap with that may be too wide. The ground state's two gaps alone don't show whether spin–orbit coupling has inverted the bands.", "r²SCAN puts Cu's and Ag's filled d levels too high, so such a compound's gap is typically 0.6 to 1.1 eV too narrow, and can close."], "caution": "Some of these results are doubtful; see the notes after them.", "values": {"gap_slope_with_pressure_meV_per_GPa": -54.4, "gap_slope_with_log_volume_eV": 1.75, "least_direct_gap_slope_with_log_volume_eV": null, "hydrostatic_bulk_modulus_GPa": 32.1}, "structure": {"origin_choice": 2, "cell": {"a": 8.278, "b": 9.642, "c": 5.433}, "sites": [["Ag", "2a", 0.25, 0.25, 0.2425], ["Ag", "8g", 0.0666, 0.5402, 0.2577], ["Bi", "2b", 0.25, 0.75, 0.8455], ["S", "4e", 0.25, 0.0418, 0.9114], ["S", "4f", 0.5192, 0.25, 0.4769]], "relaxed_in": "r²SCAN", "starting_structure": "a calculated one from the Alexandria database"}, "ground_state": {"method": "r²SCAN", "program": "dft", "energy_above_hull_meV_per_atom": 60, "band_gap_eV": 0.25, "band_gap_with_spin_orbit_eV": 0.23, "magnetic_order": "none"}, "notes_on_the_results": {"notes": ["With 1% less and more volume (steps of 0.01 in ln V), and the shape and atoms relaxed, the pressure changes by +0.34 and −0.30 GPa, which is a bulk modulus of 32.1 GPa. Each 1% of volume changes a by −0.09%, b by 0.33% and c by 0.77%.", "The r²SCAN gap changes by −16 meV when squeezed and by +19 meV when stretched, so dE/d ln V is 1.75 eV and dE/dP is −54.4 meV per GPa.", "The least direct gap changes by −4 meV when squeezed and by +9 meV when stretched. Those make no single slope. The squeezed side alone gives a dE/d ln V of 0.45 eV and the stretched side 0.86, and neither counts as a result.", "Spin–orbit coupling may invert the bands, and these values, which leave it out, could then be far off.", "The remaining notes are on the crystal's structure and ground state.", "Another structure of this formula, one built by analogy in space group Cmc2_1, lies 42 meV per atom below the crystal."]}, "run_times": {"this_property": ["r²SCAN relaxation in a fixed cell, 8 runs (20 atoms, 90 k-points): from 16 s (1 step) to 61 s (6 steps) on 16 vCPUs (Intel Xeon), summing to 5.2 min.", "r²SCAN single point with band energies, 3 runs (20 atoms, 48 k-points, bands at 88 k-points): 12 to 43 s each on 16 vCPUs, summing to 81 s.", "Together these used 1.7 vCPU-hours."]}}